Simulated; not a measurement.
{"formula": "CrF2", "space_group": "P2_1/c", "property": "band gap and magnetic moments under pressure", "method": {"name": "r²SCAN+U (U = 1 eV on Cr), from cells of slightly less and more volume with the shape and atoms relaxed, at 0 K", "program": "dft", "known_error": "In our tests of r²SCAN on nine mostly stiff crystals without moments, the gap's dE/d ln V was on average 1.0 eV from the measured one and its dE/dP 7 meV per GPa, though a soft crystal's error per GPa can be many times that, and those tests say nothing of a magnet's slopes."}, "notes": ["The remaining notes are on the crystal's structure and ground state.", "In our tests on five chlorides and bromides, the gap in r²SCAN with a U was up to 1.5 eV too narrow. We have tested no fluoride, whose gap may be several eV too narrow.", "r²SCAN+U can choose the wrong magnetic order, or give one to a crystal that really has none."], "caution": "The crystal's structure or ground state is in some doubt; see the notes after the results.", "values": {"gap_slope_with_pressure_meV_per_GPa": -54.9, "gap_slope_with_log_volume_eV": 3.52, "least_direct_gap_slope_with_log_volume_eV": 3.61, "log_moment_slope_with_log_volume": 0.03, "hydrostatic_bulk_modulus_GPa": 64.2}, "structure": {"cell": {"a": 3.57, "b": 4.679, "c": 5.533, "beta": 122.04}, "sites": [["Cr", "2a", 0, 0, 0], ["F", "4e", 0.2473, 0.1969, 0.7949]], "relaxed_in": "r²SCAN+U (U = 1 eV on Cr)", "starting_structure": "a measured one from the Crystallography Open Database"}, "ground_state": {"method": "r²SCAN+U", "program": "dft", "energy_above_hull_meV_per_atom": 14, "band_gap_eV": 1.97, "magnetic_order": "ferromagnetic"}, "notes_on_the_results": {"notes": ["With 2% less and more volume (steps of 0.02 in ln V), and the shape and atoms relaxed, in the same magnetic order, the pressure changes by +1.38 and −1.19 GPa, which is a bulk modulus of 64.2 GPa. Each 1% of volume changes a by 0.33%, b by 0.33% and c by 0.15%, and the angles too.", "The r²SCAN+U gap changes by −73 meV when squeezed and by +67 meV when stretched, so dE/d ln V is 3.52 eV and dE/dP is −54.9 meV per GPa.", "The least direct gap changes by −74 meV when squeezed and by +70 meV when stretched, so its dE/d ln V is 3.61 eV and its dE/dP is −56.3 meV per GPa.", "The integral of the spin density's size, which is 1.34 μB per atom, changes by −0.06% when squeezed and by +0.06% when stretched, so d ln m/d ln V is 0.03. The net moment doesn't change.", "The remaining notes are on the crystal's structure and ground state.", "The lowest calculated mixture of competing phases rests on the fitted energy of Cr, with which that metal's compounds are usually off by 0.1 eV for each of its atoms, and seldom by over 0.3. Alloys and other metal-rich compounds of Cr are left out in r²SCAN+U, and one of them might lower the mixture."]}, "run_times": {"this_property": ["r²SCAN+U relaxation in a fixed cell, 9 runs (6 atoms, 480 k-points, spin-polarised): from 8 s (1 step) to 26 s (5 steps) on 16 vCPUs (AMD EPYC), summing to 2.6 min.", "r²SCAN+U single point with band energies, 3 runs (6 atoms, 480 k-points, bands at 97 k-points, spin-polarised): 8 to 11 s each on 16 vCPUs (AMD EPYC), summing to 27 s.", "Together these used 49 vCPU-minutes."]}}